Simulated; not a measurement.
{"formula": "Ag2ZnSiSe4", "space_group": "I-4", "property": "point defect", "of": {"defect": "Ag vacancy", "site": ["Ag", "2c", 0, 0.5, 0.25]}, "method": {"name": "DD-RSH-CAM supercell at one k-point, with the atoms held where r²SCAN left them after a search in PBEsol, and corrected for its size", "program": "VASP 6.6.1, with our DFT code for the band gap and the permittivities, and pydefect 0.10.1 for the correction", "known_error": "This sort of defect wasn't checked systematically, but donors' levels deeper than 0.1 eV were 0.4 eV from measured ones on average, and anion vacancies' 0.2 eV."}, "notes": ["A shallow level's depth isn't the hybrid's own, since the model takes its mass and permittivity from the study in r²SCAN.", "The remaining notes are on the crystal's structure and ground state.", "r²SCAN puts Cu's and Ag's filled d levels too high, so such a compound's gap is typically 0.6 to 1.1 eV too narrow, and can close."], "caution": "Some of these results are doubtful; see the notes after them.", "structure": {"cell": {"a": 5.981, "c": 10.79}, "sites": [["Ag", "2a", 0, 0, 0], ["Ag", "2c", 0, 0.5, 0.25], ["Zn", "2b", 0, 0, 0.5], ["Si", "2d", 0, 0.5, 0.75], ["Se", "8g", 0.2096, 0.2645, 0.6295]], "relaxed_in": "r²SCAN", "starting_structure": "a calculated one, made by putting other elements into a structure from the Materials Project or the Crystallography Open Database and relaxing it with the learned potential PET-OMat"}, "values": {"host_band_gap_eV": 2.47, "stable_charges": [0, -1], "transition_levels": [{"charges": "0/-1", "above_valence_band_eV": 0.09, "below_conduction_band_eV": 2.37, "kind": "shallow acceptor"}]}, "ground_state": {"method": "r²SCAN", "program": "our DFT code", "energy_above_hull_meV_per_atom": 6, "magnetic_order": "none"}, "notes_on_the_results": {"notes": ["Charges from +1 to −1 were calculated, in a supercell of 48 atoms whose images lie 10.9 Å apart. There, at one mean-value k-point, away from Γ, VASP relaxed seven defect structures with PBEsol, and then, with r²SCAN, the best at each charge that the defect held. A relaxation stops, often at its first step in the second functional, once it is predicted to gain under 4 meV more in the first or 8 meV in the second, and that gain is counted. One that runs out of steps may have up to 50 meV left. The size correction (after Kumagai and Oba) uses a static permittivity of 9.5 to 10.0 by axis. Of two sites it is on the one that is lowest at a charge of −1, by 0.10 eV in PBEsol. Its other charges were started only there, and on another site its levels may differ.", "VASP then ran DD-RSH-CAM on two of the defect's structures and on the perfect cell, with the atoms held. Those are the states that were stable in r²SCAN or might become so, and the hybrid hasn't tested any other charge. The valence-band top is the perfect cell's highest level, moved by r²SCAN's step from its k-point to the true top, and the gap of 2.5 eV is DD-RSH-CAM's by our DFT code. DD-RSH-CAM's share of exact exchange falls from 100% at short range to 14% at long range, which is the inverse of the crystal's electronic permittivity, and is half way between at 0.4 Å.", "As the Fermi level rises through the gap, the defect's charge goes from 0 to −1. (0/−1) is shallow: no deeper state of its hole was found, and a hydrogen-like model with a calculated band mass of 0.65 free-electron masses binds it by roughly 0.092 eV. No positive state was found to be stable in the gap.", "Counting from the valence-band top, the study from r²SCAN's energies, in HSE06's gap of 2.0 eV, has (0/−1) shallow, about 0.092 eV from the valence-band top by a hydrogen-like model.", "At a charge of −1, its 4 nearest Se (at first 2.69 Å away) move about 0.15 Å inwards.", "In DD-RSH-CAM some of the charge is in a band at a charge of 0, so that state is left out.", "These further numbers aren't settled. A state at a charge of 0 isn't counted, since some of the charge is in a band. If it is counted, then by DD-RSH-CAM's own states, at 0 and −1, (0/−1) lies 0.38 eV above the valence-band top. The energy of so spread a hole depends on the cell. At its one k-point, the perfect crystal's highest filled level lies 0.03 eV below the valence-band top, and the hole gains up to 0.25 eV by exchange with itself."]}, "run_times": {"this_property": ["Our DFT code, r²SCAN DFPT permittivity and Born charges with their ground state (8 atoms, 128 k-points, further k-points of its own for the field's response): 39 s on 16 vCPUs (AMD EPYC).", "Our DFT code, RPA@r²SCAN dielectric matrix at one q-point with its ground state (8 atoms, 4 k-points, 805 empty bands, 150 eV screening cutoff): 13 s on 16 vCPUs (AMD EPYC).", "Our DFT code, DD-RSH-CAM single point (8 atoms, 75 k-points): 44 s on 16 vCPUs (AMD EPYC).", "Our DFT code, DD-RSH-CAM's screened stand-in single point with band energies (8 atoms, 75 k-points, bands at 2 k-points): 2.0 min on 16 vCPUs (AMD EPYC).", "Our DFT code, r²SCAN single point (8 atoms, 4×4×4 k-mesh): 10 s on 4 vCPUs (AMD EPYC).", "Our DFT code, HSE06 single point with band energies (8 atoms, 75 k-points, bands at 2 k-points): 57 s on 16 vCPUs (AMD EPYC).", "Our DFT code, r²SCAN single point with band energies (8 atoms, 5×5×5 k-mesh, bands at 4 k-points): 11 s on 4 vCPUs (AMD EPYC).", "Our DFT code, r²SCAN DFPT Γ-point phonons, permittivity and Born charges with their ground state (8 atoms, 128 k-points, further k-points of its own for the field's response): 70 s on 16 vCPUs (AMD EPYC).", "pydefect, finite-size charge corrections, 7 runs: 2 to 3 s each on 4 vCPUs (AMD EPYC), summing to 15 s.", "Its runs, timed or not, include those on the perfect crystal, and the semilocal search for the defect's structures."]}}